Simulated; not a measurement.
{"formula": "Tl3UBr6", "space_group": "P2_1/c", "property": "Bader charges", "method": {"name": "r²SCAN+U (U = 1 eV on uranium), with Bader's analysis of the density", "program": "our DFT code", "known_error": "In our tests on over 100 crystals, our DFT code's and VASP's mean charges of an element differed by 0.01 e in the median, and by about 0.3 e at most, in perchlorates, where our DFT code's match a calculation with all the electrons."}, "notes": ["A Bader charge is not an oxidation state: in a salt it's usually smaller, and in an alloy it also counts how the atoms share the space.", "Our own script averages the atoms' charges, and gives any maximum of the density on a bond between two like atoms of a non-metal or metalloid to those atoms.", "The values leave out spin–orbit coupling.", "The remaining notes are on the crystal's structure and ground state.", "The ground state's moments on uranium are the spins alone, without the orbital moments that spin–orbit coupling brings. The real moments on uranium, and their order, may be quite different, or they may vanish.", "In our tests on UO₂, CeO₂ and CeF₃, the gap in r²SCAN+U was about 1 to 3 eV too narrow (against the measured gaps in Chen and Kaltsoyannis, J. Phys. Chem. C 126, 11426, 2022; Lukens et al., Chemical Science, 2023; and Itoh et al., Journal of Luminescence, 2009).", "With spin–orbit coupling a gap in r²SCAN+U is usually too narrow, so it needn't be nearer the real one than the gap without.", "r²SCAN+U can choose the wrong magnetic order, or give one to a crystal that really has none."], "caution": "The crystal's structure or ground state is in some doubt; see the notes after the results.", "structure": {"cell": {"a": 7.732, "b": 8.697, "c": 13.078, "beta": 121.02}, "sites": [["Tl", "2a", 0, 0, 0], ["Tl", "4e", 0.1959, 0.0905, 0.7344], ["U", "2d", 0.5, 0, 0.5], ["Br", "4e", 0.1351, 0.1649, 0.45], ["Br", "4e", 0.2631, 0.7161, 0.4175], ["Br", "4e", 0.4149, 0.0667, 0.2593]], "relaxed_in": "r²SCAN+U (U = 1 eV on uranium)", "starting_structure": "a calculated one from the Alexandria database"}, "values": {"mean_charges_e": {"Tl": 0.72, "U": 2.02, "Br": -0.69}, "mean_basin_volumes_Å3": {"Tl": 33.8, "U": 22.8, "Br": 41.4}}, "ground_state": {"method": "r²SCAN+U", "program": "our DFT code", "energy_above_hull_meV_per_atom": 27, "magnetic_order": "ferromagnetic", "kind_of_order_is_decided_in_this_method": false}, "notes_on_the_results": {"notes": ["The remaining notes are on the crystal's structure and ground state.", "The magnetic order is undecided, since the lowest states are too close to rank with confidence. The spins lie 7.7 Å or more apart and hardly couple, so they would be paramagnetic at all but the lowest temperatures.", "The gap depends on the order: in r²SCAN+U and on the same k-points, another state, with opposed spins and no net moment, has a gap that is 0.05 eV wider."]}, "run_times": {"this_property": ["Our DFT code, r²SCAN+U single point with Bader charges (20 atoms, 60 k-points, spin-polarised): 87 s on 16 vCPUs (Intel Xeon)."]}}